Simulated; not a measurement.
{"formula": "BaCuGa3", "space_group": "Cmcm", "property": "electric field gradients and quadrupole couplings", "method": {"name": "r²SCAN", "program": "dft", "known_error": "In our tests on 74 crystals, 83 quadrupole couplings of various elements lay typically 10% from the measured ones, and within 25% four times in five, though small ones can be far off."}, "notes": ["The gradients are for atoms at rest. Vzz is the tensor's principal value of largest size. A coupling is the size of eQVzz/h, for the isotope's tabulated quadrupole moment Q (Stone, IAEA, INDC(NDS)-0833, 2021). A site's number counts its element's sites in the structure's order."], "caution": "Some of these results are doubtful; see the notes after them.", "values": {"sites": {"Ba": {"Vzz_1e21_V_per_m2": 3.56, "asymmetry": 0.3, "isotope": "137Ba", "quadrupole_coupling_size_MHz": 20.3, "highest_NQR_line_MHz": 10.3}, "Cu": {"Vzz_1e21_V_per_m2": 2.3, "asymmetry": 0.25, "Vzz_axis": "along c", "isotope": "63Cu", "quadrupole_coupling_size_MHz": 12.2, "highest_NQR_line_MHz": 6.18}, "Ga1": {"Vzz_1e21_V_per_m2": 0.91, "asymmetry": 0.86, "isotope": "69Ga", "quadrupole_coupling_size_MHz": 3.75, "highest_NQR_line_MHz": 2.1}, "Ga2": {"Vzz_1e21_V_per_m2": -4.11, "asymmetry": 0.1, "isotope": "69Ga", "quadrupole_coupling_size_MHz": 17.0, "highest_NQR_line_MHz": 8.52}}}, "structure": {"cell": {"a": 6.392, "b": 10.752, "c": 6.179}, "sites": [["Ba", "4c", 0, 0.243, 0.25], ["Cu", "4c", 0, 0.8876, 0.25], ["Ga", "4c", 0, 0.6436, 0.25], ["Ga", "8e", 0.2577, 0, 0]], "relaxed_in": "r²SCAN", "starting_structure": "a calculated one from the Alexandria database"}, "ground_state": {"method": "r²SCAN", "program": "dft", "energy_above_hull_meV_per_atom": 42, "magnetic_order": "none"}, "notes_on_the_results": {"notes": ["By Löwdin's projections, Cu's d orbitals hold 9.71 electrons, and dxy + dx²−y² − (dxz + dyz)/2 − dz² is 0.00, with z along the axis of Vzz. These counts move charge from anions to cations, so they compare only between sites with like neighbours, and to about 0.03 electron. A positive imbalance makes Vzz more positive, but uneven p orbitals, which aren't counted, often outweigh it.", "At Ba, Ga1 and Ga2, a coarser mesh of k-points may change the gradient by up to a quarter, or by 0.04 × 10²¹ V/m² where it is small.", "Where the asymmetry is near 1, Vzz's sign and axis say little."]}, "run_times": {"this_property": ["r²SCAN single point with electric field gradients, 2 runs (10 atoms): 16 s (900 k-points) and 30 s (1,944 k-points) on 16 vCPUs (AMD EPYC).", "r²SCAN single point (10 atoms, 448 k-points): 52 s on 4 vCPUs (AMD EPYC).", "Together these used 16 vCPU-minutes."]}}